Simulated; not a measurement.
{"formula": "SrCa2BiN", "space_group": "P4/mmm", "property": "point defect", "of": {"defect": "Li on Sr's site"}, "method": {"name": "r²SCAN+rVV10 supercell at one k-point, searched from several starting structures in PBEsol, corrected for its size, and set against HSE06's band edges", "program": "VASP 6.6.1, with our DFT code for the band edges and the permittivity, and pydefect 0.10.1 for the correction", "known_error": "Twenty-four acceptors' levels were 0.26 eV from measured ones on average, and mostly too deep; formation energies were 0.5 eV off for Schottky and Frenkel pairs, nearly all in halides, and a like calculation of neutral oxygen vacancies was 0.8 eV off."}, "notes": ["N₂ is taken as no richer than at 1000 K and 1 bar, and all else is at 0 K.", "Only the nearest neighbours are listed, so longer bonds may be left out.", "The remaining notes are on the crystal's structure and ground state.", "The ground state's two gaps alone don't show whether spin–orbit coupling has inverted the bands.", "Without spin–orbit coupling, the gap in r²SCAN+rVV10 of a compound of Pb, Bi or Po can be far wider than the real one, as it is in PbTe and Bi₂Te₃.", "With spin–orbit coupling a gap in r²SCAN+rVV10 is usually too narrow, unless the bands are inverted, so it needn't be nearer the real one than the gap without."], "caution": "Some of these results are doubtful; see the notes after them.", "structure": {"cell": {"a": 4.905, "c": 5.155}, "sites": [["Sr", "1a", 0, 0, 0], ["Ca", "2e", 0, 0.5, 0.5], ["Bi", "1c", 0.5, 0.5, 0], ["N", "1b", 0, 0, 0.5]], "relaxed_in": "r²SCAN+rVV10", "starting_structure": "a calculated one from the Alexandria database"}, "values": {"host_band_gap_eV": 0.83, "stable_charges": [0, -1], "transition_levels": [{"charges": "0/-1", "above_valence_band_eV": 0.0, "below_conduction_band_eV": 0.83, "kind": "shallow acceptor"}], "formation_energy_with_fermi_level_at_valence_band_top_eV": {"0": 1.22, "-1": 1.22}, "formation_energy_with_fermi_level_in_mid_gap_eV": 0.81, "growth_for_these_energies": {"favours_the_defect": "most", "chemical_potentials_from_elements_at_0_K_eV": {"Li": -0.28, "Sr": -0.89}, "in_equilibrium_with": ["the phases into which the crystal would decompose, in its place", "N₂ gas at 1000 K and 1 bar", "solid Ca₃BiN from the Materials Project", "solid Sr₃BiN from the Materials Project", "solid LiSrBi from the Materials Project", "solid LiCaN from the Materials Project"]}}, "ground_state": {"method": "r²SCAN+rVV10", "program": "our DFT code", "energy_above_hull_meV_per_atom": 20, "magnetic_order": "none"}, "notes_on_the_results": {"notes": ["Charges from +1 to −1 were calculated, in a supercell of 50 atoms whose images lie 11.1 Å apart. There, at one mean-value k-point, away from Γ, VASP relaxed ten defect structures with PBEsol, and then, with r²SCAN+rVV10, the best at each charge that the defect held. A relaxation stops, often at its first step in the second functional, once it is predicted to gain under 4 meV more in the first or 8 meV in the second, and that gain is counted. One that runs out of steps may have up to 50 meV left. The size correction (after Kumagai and Oba) uses a static permittivity of 24 to 31 by axis, from our DFT code's perturbation theory with r²SCAN. That functional gives this crystal a direct gap of only 0.51 eV, so the permittivity is a rough one, from a coarse k-mesh that avoids the points of high symmetry.", "Aligned by the mean electrostatic potential, HSE06's valence-band top lies 0.32 eV below r²SCAN+rVV10's, and its conduction-band bottom 0.06 eV above r²SCAN+rVV10's, whose gap is 0.45 eV with the supercell's settings. These values leave out spin–orbit coupling, which narrows the ground state's gap by 0.30 eV. Unless it is said below, a deep level stays put while those edges move, so its depth changes by that edge's shift.", "The level (0/−1) is shallow: no deeper state of its hole was found by a search that began in PBEsol, and a hydrogen-like model with a calculated band mass of 0.22 free-electron masses binds it by under 0.01 eV.", "At a charge of −1, it has 2 N at 2.46 to 2.59 Å and 4 Bi at 3.46 Å, where Sr had 2 N at 2.58 Å and 4 Bi at 3.47 Å.", "These energies put the crystal 20 meV per atom above its competing phases of other formulas, which is within the functional's error, so it is taken as level with them, which narrows the chemical potentials' range or fixes them.", "With the Fermi level at the valence-band top, the formation energy is 4.75 eV at a charge of +1. By these runs that charge is never stable, and in a larger cell the defect may not keep it."]}, "run_times": {"this_property": ["Our DFT code, r²SCAN single point, 2 runs (5 atoms): 6 s (5×5×5 k-mesh) and 8 s (320 k-points) on 4 vCPUs (AMD EPYC).", "Our DFT code, r²SCAN single point with band energies, 2 runs (5 atoms, 192 k-points): 6 s (bands at 3 k-points) and 10 s (bands at 113 k-points) on 4 vCPUs (AMD EPYC).", "Our DFT code, HSE06 single point (5 atoms, 128 k-points): 16 s on 16 vCPUs (Intel Xeon).", "Our DFT code, r²SCAN single point with band energies (5 atoms, 216 k-points, bands at 4 k-points): 5 s on 4 vCPUs (Intel Xeon).", "Our DFT code, r²SCAN DFPT permittivity and Born charges with their ground state (5 atoms, 5×5×5 k-mesh): 3.0 min on 4 vCPUs (Intel Xeon).", "Our DFT code, r²SCAN DFPT Γ-point phonons with their ground state (5 atoms, 5×5×5 k-mesh): 9.0 min on 4 vCPUs (Intel Xeon).", "pydefect, finite-size charge corrections, 9 runs: 2 to 3 s each on 4 vCPUs (AMD EPYC), summing to 24 s.", "Its runs, timed or not, include those on the perfect crystal, and any on an element, but not those behind its hull of competing phases."]}}